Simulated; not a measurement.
{"formula": "Rb3Ce2MgSe6", "space_group": "C2/m", "property": "electric field gradients and quadrupole couplings", "method": {"name": "r²SCAN+rVV10", "program": "dft", "known_error": "In our tests on 74 crystals, none a known magnet or with a U, 83 quadrupole couplings lay typically 10% from the measured ones, but small ones can be far off, and in four salts with nearly degenerate d orbitals Fe's Mössbauer splittings were mostly 1.6 to 3 times too large."}, "notes": ["The gradients are for atoms at rest. Vzz is the tensor's principal value of largest size. A coupling is the size of eQVzz/h, for the isotope's tabulated quadrupole moment Q (Stone, IAEA, INDC(NDS)-0833, 2021). A site's number counts its element's sites in the structure's order.", "Spin–orbit coupling is left out, which can move the gradients at and beside Ce. In our tests it moved some heavy elements' by next to nothing, and Bi's in Bi₂Se₃ by over half.", "The gradients are those of the magnetic state, whose order, uneven filling of the orbitals or slight distortion can give a site a gradient or an asymmetry that the structure's symmetry forbids. Where it makes a site's atoms differ, the largest is given. An NQR line leaves out the hyperfine field of that order, which would split it.", "The remaining notes are on the crystal's structure and ground state.", "r²SCAN leaves the 4f electron of trivalent Ce at the Fermi level, which can make an insulator a metal. A partly filled 4f shell has several states in r²SCAN, and a calculation can end in one that is up to 0.1 eV per atom above the lowest.", "r²SCAN+rVV10 can give a metal moments that are too large, or that the real one lacks, and can choose the wrong order."], "caution": "The crystal's structure or ground state is in some doubt; see the notes after the results.", "structure": {"cell": {"a": 7.34, "b": 12.721, "c": 8.239, "beta": 107.33}, "sites": [["Rb", "2a", 0, 0, 0], ["Rb", "4g", 0, 0.333, 0], ["Ce", "4h", 0, 0.1666, 0.5], ["Mg", "2d", 0, 0.5, 0.5], ["Se", "4i", 0.2393, 0, 0.6962], ["Se", "8j", 0.2282, 0.3368, 0.6957]], "relaxed_in": "r²SCAN+rVV10", "starting_structure": "a calculated one from the Alexandria database"}, "values": {"sites": {"Rb1": {"Vzz_1e21_V_per_m2": -5.48, "asymmetry": 0.02, "isotope": "87Rb", "quadrupole_coupling_size_MHz": 17.7, "highest_NQR_line_MHz": 8.85}, "Rb2": {"Vzz_1e21_V_per_m2": -5.47, "asymmetry": 0.01, "isotope": "87Rb", "quadrupole_coupling_size_MHz": 17.7, "highest_NQR_line_MHz": 8.83}, "Ce": {"Vzz_1e21_V_per_m2": null}, "Mg": {"Vzz_1e21_V_per_m2": 0.09, "asymmetry": 0.17, "Vzz_axis": "at 54° to its shortest bond (to Se)", "isotope": "25Mg", "quadrupole_coupling_size_MHz": 0.434, "highest_NQR_line_MHz": 0.129}, "Se1": {"Vzz_1e21_V_per_m2": 3.31, "asymmetry": 0.27}, "Se2": {"Vzz_1e21_V_per_m2": 3.27, "asymmetry": 0.28}}}, "ground_state": {"method": "r²SCAN+rVV10", "program": "dft", "energy_above_hull_meV_per_atom": 20, "magnetic_order": "antiferromagnetic", "kind_of_order_is_decided_in_this_method": false}, "notes_on_the_results": {"notes": ["In 10²¹ V/m², Vzz comes out as +4.79 (asymmetry 0.05) at Ce. That isn't given as a value, since the f shell may be partly filled, and this calculation can't be relied on for which of its orbitals are filled.", "At Rb1, Rb2, Se1 and Se2, a coarser mesh of k-points may change the gradient by up to a quarter, or by 0.04 × 10²¹ V/m² where it is small.", "The remaining notes are on the crystal's structure and ground state.", "The magnetic order is undecided, since the states that were compared may fill their orbitals differently.", "The ground state's Fermi level lies less than 0.1 eV above a gap of about 0.9 eV, with 2 electrons between them for every 24 atoms, and less than 0.1 eV below a gap of about 0.6 eV, with 2 holes between them for every 24 atoms."]}, "run_times": {"this_property": ["r²SCAN+rVV10 single point with electric field gradients, 2 runs (24 atoms, spin-polarised): 8.9 min (120 k-points) and 18 min (280 k-points) on 16 vCPUs (Intel Xeon)."]}}